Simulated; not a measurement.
{"formula": "ZnBeS2", "space_group": "I-42d", "property": "second-order optical susceptibility", "method": {"name": "r²SCAN perturbation theory to third order, for the electrons at low frequency with the ions held", "program": "The DFT code, with our own scripts for the figures over directions", "known_error": "In our tests on 17 crystals with gaps over 1.5 eV in r²SCAN, a main entry was typically 15% from the one measured with infrared light and at worst 3 times it, in NaNO₂, and small entries were far rougher."}, "notes": ["The response has local fields but no excitons, and keeps r²SCAN's own gap, which is about 3.6 eV on its k-mesh, though a mesh can miss the band edges.", "d is half of χ⁽²⁾, in Voigt's notation with x, y and z along a, b and c. Symmetry, and Kleinman's at low frequency, gives the entries that aren't listed, and all change sign in the inverted crystal.", "A powder's d is Kurtz and Perry's root mean square over orientations, which ignores phase matching. The largest d is a size, without its sign.", "Miller's ratio is the powder's d over the cube of the mean linear susceptibility.", "A direction in square brackets is a lattice vector's.", "The remaining notes are on the crystal's structure and ground state.", "The gap in r²SCAN is typically 20 to 30% too narrow, by our tests."], "values": {"powder_d_pm_per_V": 5.04, "largest_d_with_pump_and_harmonic_polarised_alike_pm_per_V": 6.88, "light_polarised_for_that_d": "along [221]", "d_pm_per_V": {"d14": 5.96}, "refractive_indices_for_light_polarised": {"across c": 2.298, "along c": 2.267}, "miller_ratio_pm_per_V": 0.066}, "structure": {"cell": {"a": 5.152, "c": 10.127}, "sites": [["Zn", "4a", 0, 0, 0], ["Be", "4b", 0, 0, 0.5], ["S", "8d", 0.284, 0.25, 0.125]], "relaxed_in": "r²SCAN", "starting_structure": "a calculated one from the Alexandria database"}, "ground_state": {"method": "r²SCAN", "program": "dft", "energy_above_hull_meV_per_atom": 13, "magnetic_order": "none"}, "run_times": {"this_property": ["r²SCAN DFPT Raman tensors and χ⁽²⁾ with their ground state (8 atoms, 3×3×3 k-mesh, 7×7×7 k-mesh for the density and further k-points of its own for the field's response): 30 s on 16 vCPUs (AMD EPYC)."]}}